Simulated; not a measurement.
{"formula": "Ca2Pd3As2", "space_group": "C2/m", "property": "Bader charges", "method": {"name": "r²SCAN, with Bader's analysis of the density", "program": "our DFT code", "known_error": "In our tests on over 100 crystals, our DFT code's and VASP's mean charges of an element differed by 0.01 e in the median, and by about 0.3 e at most, in perchlorates, where our DFT code's match a calculation with all the electrons."}, "notes": ["Sites are numbered by element in the order of the structure's list, and are given only where an element's atoms differ by 0.05 e or more.", "A Bader charge is not an oxidation state: in a salt it's usually smaller, and in an alloy it also counts how the atoms share the space.", "Our own script averages the atoms' charges, and gives any maximum of the density on a bond between two like atoms of a non-metal or metalloid to those atoms.", "Electrons between the atoms, as in an electride, count as an atom's unless the density has a maximum there."], "values": {"mean_charges_e": {"Ca": 1.4, "Pd": -0.48, "As": -0.67}, "charges_of_unlike_sites_e": {"Pd1": -0.4, "Pd2": -0.52}, "mean_basin_volumes_Å3": {"Ca": 13.4, "Pd": 21.1, "As": 22.2}}, "structure": {"cell": {"a": 10.23, "b": 4.123, "c": 6.93, "beta": 113.18}, "sites": [["Ca", "4i", 0.3685, 0, 0.2356], ["Pd", "2a", 0, 0, 0], ["Pd", "4i", 0.132, 0, 0.4353], ["As", "4i", 0.3473, 0, 0.7811]], "relaxed_in": "r²SCAN", "starting_structure": "a calculated one from the Alexandria database"}, "ground_state": {"method": "r²SCAN", "program": "our DFT code", "energy_above_hull_meV_per_atom": 81, "magnetic_order": "none"}, "run_times": {"this_property": ["Our DFT code, r²SCAN single point with Bader charges (7 atoms, 756 k-points): 15 s on 16 vCPUs (AMD EPYC)."]}}